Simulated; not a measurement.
{"formula": "WSi2", "space_group": "I4/mmm", "property": "dilute substitutional solute", "of": {"solute": "As"}, "method": {"name": "r²SCAN supercell, relaxed in a fixed cell and corrected for its strain", "program": "dft", "known_error": "In pure non-magnetic metals, plain r²SCAN missed 22 measured heats of solution by 0.13 eV on average and up to 0.5, 32 changes of volume by 0.6 Å³ and up to 3.8, with transition metals' the worst, and 18 bindings with a vacancy by 0.07 eV and up to 0.2, and all three heats at saturation were 0.3 to 0.7 eV too high; no compound was checked."}, "notes": ["One atom of As took the place of one of Si or W in a supercell of 60 atoms that repeats every 10.2 Å, and the atoms were relaxed in the fixed cell. Each of two unlike sites was calculated.", "No site between the atoms was calculated. Each relaxation kept its starting symmetry, so a lower form with less would have been missed. Zero-point motion and the entropy of vibrations are left out.", "The values leave out spin–orbit coupling."], "caution": "Some of these results are doubtful; see the notes after them.", "values": {"replaces": "Si", "heat_of_solution_from_its_element_eV": 0.84, "chemical_potential_of_the_replaced_atom_for_that_heat_from_its_element_eV": -0.46, "heat_of_solution_at_saturation_eV": 0.96, "change_of_volume_Å3_per_solute_atom": 2.9, "strongest_binding_with_a_neighbouring_vacancy_that_is_not_rare_at_that_chemical_potential_eV": null}, "structure": {"cell": {"a": 3.212, "c": 7.803}, "sites": [["W", "2a", 0, 0, 0], ["Si", "4e", 0, 0, 0.3349]], "relaxed_in": "r²SCAN", "starting_structure": "a measured one from the Crystallography Open Database"}, "ground_state": {"method": "r²SCAN", "program": "dft", "energy_above_hull_meV_per_atom": 0, "magnetic_order": "none"}, "notes_on_the_results": {"notes": ["With a vacancy of Si at 2.58 Å, a check fails. The electrons or holes that it frees crowd the bands of so small a supercell, which can make its energy far too high. So any figure below for the binding energy is only as calculated, and doesn't count as a value.", "Its heat of solution on Si is 0.84 eV, counted from black As (space group Cmce, not its usual form). That is for the growth of the host that favours the solute most, with a chemical potential, counted from the element at 0 K, of −0.46 eV for Si, in equilibrium with solid W₃Si₄ from Alexandria. It would be 5.58 eV on W, in the growth that favours each. So those differences aren't site preferences. In a growth in which the host is poorest in Si, the As prefers the site of Si to that of W by 5.65 eV. In a growth in which the host is poorest in W, the As prefers the site of Si to that of W by 4.28 eV. At saturation the heat on Si is 0.96 eV, with chemical potentials, counted from the elements at 0 K, of 0.00 eV for As and −0.34 eV for Si, in equilibrium with elemental As and solid W₂As₃ from the Materials Project. The higher that is, the less dissolves.", "Relaxing moves the nearest atoms: 5 Si by 0.06 Å outwards on average; 5 W by under 0.01 Å on average. By the cell's stress and the host's bulk modulus, each atom of As would swell the crystal by 2.9 Å³, or 21% of a mean atom's volume. No moment was put on the solute.", "Its binding energy with a vacancy of Si at 2.58 Å is 0.96 eV, so they attract. There the As, which is on Si, moves 0.19 Å towards the empty site. With other neighbours it is 0.78 eV for Si at 2.63 Å, 0.72 eV for W at 2.61 Å and 0.36 eV for W at 2.61 Å. Each is counted from the solute and the vacancy in cells of their own, with every cell corrected for its strain. A lone vacancy takes 1.91 eV on Si and 3.13 eV on W, in the growth for which the heat of solution is given. A kind that takes over 0.3 eV more than the cheapest is rare, and its binding doesn't count.", "With the As on W, a check fails. The electrons or holes that it frees crowd the bands of so small a supercell, which can make its energy far too high. That bears on no value, but does on any figure above for that site or pair.", "The remaining notes are on the crystal's structure and ground state.", "Learned potentials relaxed some other structures of this formula and put them higher, and DFT didn't calculate them, so one may still be lower."]}, "run_times": {"this_property": ["Choice of a supercell: 3 s on 16 vCPUs (AMD EPYC).", "r²SCAN single point (3 atoms, 4,000 k-points): 46 s on 4 vCPUs (Intel Xeon 6975P-C).", "r²SCAN single point, 18 runs: from 13 s (3 atoms, 4,000 k-points) to 4.9 min (59 atoms, 200 k-points) on 16 vCPUs (AMD EPYC), summing to 24 min.", "r²SCAN relaxation in a fixed cell, 16 runs (3×3×3 k-mesh): from 16 s (60 atoms, 4 steps) to 94 s (59 atoms, 6 steps) on 16 vCPUs (AMD EPYC), summing to 9.9 min.", "Together these used 9.1 vCPU-hours.", "Its runs, timed or not, include those on the perfect crystal, but not any shared ones behind its elements' energies and its competing phases."]}}